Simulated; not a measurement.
{"material": "amorphous Hf₉₂Si₈ oxide", "nominal_atomic_percent": {"Hf": 30.67, "O": 66.67, "Si": 2.67}, "how_its_cells_were_made": "The learned potential PET-MAD-S 1.6 cooled 6 melts of about 100 atoms (starting temperature 4100 to 4500 K) at 90 to 99 K/ps, with its pressure corrected to DFT's, to 45% of their starting temperature, and then to 300 K in a few ps. VASP, in r²SCAN+rVV10 without spin, then relaxed each glass's atoms and volume at 0 K. Springs kept the hot anions from pairing. So fast a quench leaves more disorder than a real glass has, and the composition may really crystallise or unmix.", "cell": "Number 5 of 6. One cell's values scatter about the glass's.", "atoms_in_the_cell": {"Hf": 31, "O": 66, "Si": 2}, "structure": {"method": "A learned potential's quench, last relaxed in r²SCAN+rVV10 by our DFT code.", "cubic_cell_side_angstrom": 10.817, "positions_angstrom": {"Hf": [[4.95, 1.46, 8.98], [4.67, 2.53, 3.0], [2.63, 7.61, 1.54], [3.05, 6.0, 4.31], [0.03, 9.16, 10.73], [9.28, 2.79, 2.41], [5.42, 7.05, 10.43], [10.63, 8.43, 3.61], [9.3, 5.42, 4.08], [10.12, 9.63, 6.97], [8.72, 6.37, 0.85], [6.04, 7.28, 5.39], [4.0, 4.19, 10.57], [3.01, 3.23, 6.1], [0.77, 4.74, 9.96], [3.62, 6.11, 7.79], [1.59, 3.74, 2.56], [2.16, 0.43, 3.48], [2.65, 9.22, 9.05], [1.48, 1.79, 10.81], [9.8, 3.69, 7.56], [7.45, 10.27, 3.95], [7.25, 2.82, 5.6], [4.71, 0.26, 6.03], [6.3, 5.24, 2.75], [6.85, 4.1, 8.65], [2.59, 8.69, 5.8], [0.36, 6.49, 6.56], [4.74, 10.26, 1.1], [7.84, 0.53, 0.98], [8.14, 7.49, 8.56]], "O": [[2.8, 1.98, 2.2], [6.68, 7.06, 7.22], [5.13, 5.38, 9.2], [0.08, 6.62, 4.49], [8.5, 0.92, 2.96], [1.03, 2.89, 6.8], [6.63, 6.53, 1.24], [9.49, 10.47, 0.45], [8.64, 3.52, 9.13], [2.4, 7.89, 3.84], [2.6, 4.93, 9.06], [0.3, 2.21, 1.63], [3.33, 9.88, 7.22], [2.17, 5.78, 2.49], [4.91, 4.07, 1.72], [5.52, 1.19, 1.86], [9.55, 7.61, 7.15], [9.03, 9.35, 4.73], [6.32, 2.39, 7.56], [2.05, 3.92, 0.59], [3.37, 10.21, 4.74], [0.59, 8.58, 5.75], [2.03, 7.51, 7.57], [6.02, 3.58, 4.13], [2.12, 5.4, 6.09], [4.57, 8.3, 1.03], [6.66, 8.63, 9.58], [4.39, 4.48, 6.71], [4.93, 6.35, 3.75], [10.73, 5.4, 8.29], [0.55, 10.28, 3.47], [3.05, 3.94, 4.06], [0.99, 2.04, 4.4], [3.78, 6.12, 0.46], [9.37, 7.81, 10.28], [0.41, 2.85, 9.5], [1.48, 10.68, 10.39], [10.64, 4.31, 3.06], [0.53, 0.27, 6.31], [7.37, 6.14, 4.38], [10.02, 4.93, 5.94], [8.24, 4.74, 2.21], [5.67, 3.05, 9.99], [8.31, 9.76, 8.08], [10.34, 5.34, 0.49], [6.77, 9.84, 2.08], [6.75, 0.38, 9.99], [3.31, 2.24, 10.0], [0.63, 8.33, 1.71], [9.48, 2.03, 6.29], [3.81, 1.68, 7.28], [0.4, 9.36, 8.59], [8.23, 2.41, 0.84], [6.01, 9.2, 5.03], [4.16, 10.49, 10.0], [8.62, 3.38, 4.28], [4.14, 7.77, 8.96], [7.82, 4.31, 6.85], [3.03, 10.07, 2.02], [3.9, 1.77, 4.79], [1.89, 7.99, 10.48], [5.79, 10.59, 7.76], [9.22, 7.22, 2.62], [6.54, 0.91, 5.1], [7.56, 5.97, 9.72], [4.04, 7.22, 5.94]], "Si": [[0.26, 1.78, 5.85], [6.88, 10.06, 8.82]]}}, "density": {"method": "The volume that VASP's r²SCAN+rVV10 gave after the learned potential's quench.", "known_error": "It was 4% from the measured density (root mean square) in 45 oxide glasses and dense films.", "g_per_cm3": 8.72}, "thermal_conductivity": {"method": "Calculated by the harmonic theory of Allen and Feldman, in r²SCAN+rVV10 without spin, by our plane-wave PAW DFT code. That relaxed the cell's atoms again at its volume, to 0.003 eV/Å, and found its force constants by perturbation theory, at 500 eV and Γ. They were interpolated to 4×4×4 wavevectors, with the long-ranged forces of the Born charges. A mode's diffusivity sums its couplings to the others by the heat flux, and we gave that sum's delta function a Gaussian's standard deviation of 1.1 meV, which is four spacings of the lower half of the modes. The modes have Bose–Einstein statistics, and the structure is frozen at every temperature. Anharmonicity, the long free paths of sound waves, any electrons' heat and a film's interfaces are left out.", "known_error": "It usually reads low, and it failed its check on films. For about 55 bulk oxide glasses at room temperature, it gave a median 0.8 of the measured value, and 0.65 to 1.1 for eight in ten. About a quarter of those were measured as diffusivities, which we multiplied by our own heat capacities. For 19 oxide and nitride films the median was 0.8 too, but that range was 0.5 to 1.6, and it predicted the changes between one laboratory's films no better than assuming none. In–Zn and In–Ga–Zn oxides read 0.45 to 0.75, and no oxide of Hf or Zr could be checked. Other temperatures are nearly unchecked, and the cold values can be much lower still, as Si₃N₄'s was at 100 K.", "at_300_k_w_per_m_k": 0.766, "along_x_y_and_z_at_300_k_w_per_m_k": [0.786, 0.755, 0.756], "by_temperature_w_per_m_k": {"100 K": 0.388, "150 K": 0.528, "200 K": 0.634, "250 K": 0.71, "300 K": 0.766, "400 K": 0.835, "500 K": 0.874, "600 K": 0.898}}, "dielectric_response": {"method": "Perturbation theory in r²SCAN+rVV10 by our DFT code, on a shifted 2×2×2 mesh, with the ions' part from the harmonic modes at Γ. One soft mode can dominate that part in a cell.", "known_error": "These weren't themselves checked against measurements. In 356 oxide cells both constants were a median 2% above those of a method in VASP, whose static constant erred by about 25% against measured oxides. That one was 1.6 to 1.8 times too high for five of nine films with much La or Zr, and only 0.4 to 0.6 of the four highest measured constants, those of Nb₂O₅, SrTa₂O₆, LaLuO₃ and a bismuth borate.", "electronic_dielectric_constant": 4.13, "static_dielectric_constant": 17.1, "mean_born_charges_e": {"Hf": 4.93, "O": -2.42, "Si": 3.47}}, "run_times": ["r²SCAN+rVV10 relaxation, perturbation theory with a field and Allen–Feldman sums in our DFT code (99 atoms): 903 s on 16 vCPUs (AMD EPYC)."]}